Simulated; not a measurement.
{"material": "amorphous AlLaO₃ on Si", "family": "amorphous insulators on silicon, germanium and other cubic channels", "design": {"channel": "Si", "host": "Al", "guest": "La", "share": 0.5, "nitrogen": 0}, "what": "band alignment of amorphous AlLaO₃ and Si(001), as the mean of 10 stacks", "method": "A stack is periodic, with two abrupt interfaces on Si(001), and has no native oxide, interlayer, hydrogen or fixed charge. The insulator has just enough extra anions to take the electrons of the faces' cut bonds. The insulator was melted and quenched between the faces by the learned potential PET-MAD, with every mass set to 25 u, under restraints that keep the channel whole, its back bonds free of anions, the anions apart and the film unpolarised. Then r²SCAN relaxed it for up to about eight steps at one k-point, with the channel's inner planes held, and lined up the two sides by the potentials at their atoms. The insulator's edges are medians over 6 cells of the glass alone, which PET-MAD quenched and r²SCAN relaxed. They are from PBE0 with 1/ε∞ of exact exchange, in one snapshot of PET-MAD's zero-point and 300 K vibrations. The channel's edges are HSE06's at r²SCAN's lattice, with the valence edge raised as spin–orbit coupling raises r²SCAN's. The code is our DFT code, but for the channel's lattice and spin–orbit shift and the glass's ε∞, which are VASP's. The optical permittivity is from r²SCAN in VASP.", "check_against_measurements": {"summary": "This method failed its check, against internal photoemission from one group on 12 channels and photoemission from seven groups on silicon. Between channels, a change in the insulator's conduction edge over the channel's valence edge was 0.68 eV off (root mean square), where 0.5 was allowed and predicting no change gives 0.70. A change of insulator was 0.69 eV off for electrons, against 0.64, and 0.87 for holes, against 0.92. Without silica, both were about twice as far off as predicting no change. Against internal photoemission, the conduction edges of insulators other than silica lay 0.5 eV too low on silicon, on average, and 0.5 eV too high on germanium. Barriers for holes were 0.7 eV too high on average, and Al₂O₃'s and HfO₂'s on silicon 0.9 to 2.3 eV too high. Nine of the alloy channels weren't compared, SiGe among them. The channel's gap, which the barrier for electrons subtracts, is unchecked, as are the density, the permittivity and the bonds.", "properties": {}}, "caveats": ["The potential feels no long-range field, and it sets where the ions near the interface end up, and so the interface's dipole. Melting eight pairs again in r²SCAN moved their mean barriers by up to 0.7 eV, and the standard errors leave that out.", "A stack has a gap if r²SCAN gives it over 0.3 eV at its one k-point. The others are averaged in, and the mean is unsound if they are the majority.", "By our own rule, a cell is partly crystallised if its cations' strongest Bragg peak is over half a perfect crystal's. Glassy ones have 0.15 to 0.4 of it, and some lie between.", "The hybrid's gaps of these glasses can miss those of real films by about 2 eV either way. Silica's is 9.9 eV against a measured 8.9 (Afanas'ev and Stesmans, 2000)."], "against_photoemission": "In this design's mean, the insulator's conduction edge over the channel's valence edge is 0.14 eV above one group's measured value, and the barrier for holes is 0.30 eV above what follows from that group's gap of the insulator.", "percent_of_stacks_with_a_gap": 100.0, "channel_gap_ev": 1.117, "values": {"electron_barrier_ev": 2.124, "hole_barrier_ev": 2.901, "insulator_gap_ev": 6.142, "density_g_cm3": 4.78, "optical_permittivity": 3.421}, "standard_errors_of_sampling": {"electron_barrier_ev": 0.099, "hole_barrier_ev": 0.104, "insulator_gap_ev": 0.062, "density_g_cm3": 0.065, "optical_permittivity": 0.039}, "standard_deviation_between_stacks_ev": 0.206, "with_the_glass_edges_from": {"r2scan": {"electron_barrier_ev": 1.453, "hole_barrier_ev": 1.655}, "hse06": {"electron_barrier_ev": 1.776, "hole_barrier_ev": 2.376}, "dielectric_dependent_pbe0_at_rest": {"electron_barrier_ev": 2.255, "hole_barrier_ev": 3.005}}, "partly_crystallised_but_counted_with_the_rest": {"stacks": "0 of 10", "cells_of_the_glass": "0 of 6"}, "definitions": "The barrier for holes is the channel's valence edge less the insulator's, and that for electrons is the insulator's conduction edge less the channel's. By our own rule, the glass's valence edge passes over one filled level for every 20 anions, which in oxides usually puts it 0.2 to 0.7 eV under the highest, and with nitrogen can put it further. Its conduction edge passes over up to as many empty levels that are spread over fewer than ten atoms.", "run_times": ["r²SCAN and HSE06 on the channel's crystal in our DFT code (8 atoms): 26 s on 16 vCPUs (Intel Xeon).", "melt, quench and vibrations of the glass with PET-MAD, 6 runs (105 atoms): 854 to 948 s each on 4 vCPUs (Intel Xeon).", "r²SCAN relaxation of the glass in our DFT code, 6 runs (105 atoms): 147 to 746 s each on 16 vCPUs (AMD EPYC, Intel Xeon).", "levels of the glass in our DFT code, once with HSE06 and twice with dielectric-dependent PBE0, 6 runs (105 atoms): 318 to 396 s each on 16 vCPUs (AMD EPYC, Intel Xeon).", "melt and quench of the insulator on the channel with PET-MAD, 10 runs (219 atoms): 588 to 718 s each on 16 vCPUs (Intel Xeon).", "r²SCAN relaxation of the stack in our DFT code, 10 runs (219 atoms): 97 to 202 s each on 16 vCPUs (AMD EPYC, Intel Xeon)."]}